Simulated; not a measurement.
{"formula": "Y5AgSi2", "space_group": "I4/mcm", "property": "plasma frequency and Fermi velocity", "method": {"name": "r²SCAN", "program": "The DFT code and BoltzTraP2 26.3.1", "known_error": "In our tests on 28 metals, its plasma frequencies missed the measured ones by 13% in the median and were mostly too high, most of all in the magnets Fe and FeSn, at 1.7 and 2.6 times the measured."}, "notes": ["BoltzTraP2 interpolated the bands from 330 irreducible k-points. The sums over the Fermi surface are at 300 K, without spin–orbit coupling. The plasma frequency is Drude's, unscreened. All electrons are taken to have one mean free path λ, which isn't calculated. Correlations that make electrons heavier are left out."], "structure": {"cell": {"a": 7.505, "c": 14.39}, "sites": [["Y", "4c", 0, 0, 0], ["Y", "16l", 0.1715, 0.6715, 0.1405], ["Ag", "4a", 0, 0, 0.25], ["Si", "8h", 0.3775, 0.8775, 0]], "relaxed_in": "r²SCAN", "starting_structure": "a calculated one from the Alexandria database"}, "values": {"plasma_frequency_eV": 1.92, "rms_fermi_velocity_1e5_m_per_s": 2.42, "resistivity_times_mean_free_path_1e-16_ohm_m2": 35.3, "lowest_plasma_frequency_eV": 1.78, "highest_plasma_frequency_eV": 1.98, "resistivity_times_mean_free_path_along_best_axis_1e-16_ohm_m2": 34.7, "resistivity_times_mean_free_path_along_worst_axis_1e-16_ohm_m2": 35.6}, "ground_state": {"method": "r²SCAN", "program": "dft", "energy_above_hull_meV_per_atom": 35, "magnetic_order": "none"}, "notes_on_the_results": {"notes": ["The plasma frequency is 1.98 eV in the ab plane and 1.78 along c, with a root mean square of 1.92. On their own k-mesh, these sums have 0.61 states per eV and atom at the Fermi level.", "The resistivity times λ is 35.6 × 10⁻¹⁶ Ω m² in the ab plane and 34.7 along c, with a harmonic mean of 35.3."]}, "run_times": {"this_property": ["r²SCAN single point with band energies, 7 runs (16 atoms, 147 k-points): from 11 s (bands at 27 k-points) to 51 s (bands at 320 k-points) on 16 vCPUs (AMD EPYC), summing to 3.6 min.", "BoltzTraP2, band interpolation and Boltzmann transport, 4 runs (16 atoms, 10 bands): from 3 s (27 irreducible k-points) to 4 s (330 irreducible k-points) on 4 vCPUs (AMD EPYC), summing to 13 s.", "Together these used 59 vCPU-minutes."]}}